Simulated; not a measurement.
{"formula": "Y4PdGa12", "space_group": "Im-3m", "property": "surface energy and work function", "of": {"face": "(1 0 0)", "terminations": ["PdGa8, with Ga at 1.74 Å beneath it as cut", "Ga, with Y4Ga2 at 0.41 Å beneath it as cut"]}, "method": {"name": "r²SCAN on a slab", "program": "dft", "known_error": "In our r²SCAN tests, work functions were 0.2 eV too low on average and up to 0.7 (37 faces of 16 crystals), and five elements' mean surface energies within 21% of measurement; compounds' are untested."}, "notes": ["The surface stress is rough: in our test on one face of a metal, it went from 0.8 to 1.9 N/m with the mesh and the thickness.", "The cut breaks 21.7 Y–Ga (3.03 to 3.06 Å), 16.3 Ga–Ga (2.76 to 3.03 Å) and 1.4 Pd–Ga (2.55 Å) bonds per nm², for the two new faces together.", "The slab's two sides differ, so its energy and stress are their means, and any pair of numbers is in the order of the terminations.", "The slab is bare and stoichiometric. A learned potential (PET-OMat) chose its cut and starting positions, from which r²SCAN relaxed it, with its middle held. A reconstruction may have been missed, and no other thickness was tried."], "structure": {"cell": {"a": 8.581}, "sites": [["Y", "8c", 0.25, 0.25, 0.25], ["Pd", "2a", 0, 0, 0], ["Ga", "12d", 0.25, 0, 0.5], ["Ga", "12e", 0.2977, 0, 0]], "relaxed_in": "r²SCAN", "starting_structure": "a calculated one from the Materials Project", "slab": {"atoms": 51, "thickness_A": 12.9, "surface_cell": {"a": 8.58, "b": 8.58, "gamma": 90.0}}}, "values": {"mean_surface_energy_J_per_m2": 1.18, "work_function_eV": [4.16, 3.51], "mean_tensile_surface_stress_averaged_over_directions_N_per_m": 0.9, "outer_atoms_move_out_from_slab_middle_A": [{"Pd": -0.27, "Ga": {"least": -0.09, "greatest": 0.18}}, {"Ga": 0.09}]}, "ground_state": {"method": "r²SCAN", "program": "dft", "energy_above_hull_meV_per_atom": 0, "magnetic_order": "none"}, "notes_on_the_results": {"notes": ["Another cut of this face gives 1.24 J/m², as the mean of its two sides."]}, "run_times": {"this_property": ["The learned potential PET-OMat, first guess at the structure, which DFT may not use (17 atoms): 8 s on 4 vCPUs (Intel Xeon).", "The learned potential PET-OMat, screening and relaxations of candidate slabs, 4 runs: from 81 s (at most 155 atoms, 1 face) to 3.4 min (at most 112 atoms, 7 faces) on 16 vCPUs (AMD EPYC), summing to 7.9 min.", "r²SCAN relaxation in a fixed cell, 5 runs (cell with vacuum): from 49 s (34 atoms, 25 k-points, 5 steps) to 5.7 min (102 atoms, 15 k-points, 5 steps) on 16 vCPUs, summing to 13 min.", "r²SCAN single point, 10 runs: from 39 s (17 atoms, 704 k-points) to 7.1 min (102 atoms, 28 k-points, cell with vacuum) on 16 vCPUs (AMD EPYC), summing to 19 min.", "Together these used 11 vCPU-hours.", "These runs were for 5 cuts of its faces together."]}}